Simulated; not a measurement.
{"formula": "SnAs2O4", "space_group": "P2_1/c", "property": "relaxed structure and formation energy", "method": {"name": "r²SCAN", "program": "dft", "known_error": "On oxides and halides in our tests, it missed measured formation enthalpies by 0.07 eV per atom and volumes by 1% on average. Its competing phases and elements may have used any of our builds. Put on one zero, their energies agreed within 0.13 meV per atom in nine of ten, but about one magnetic run in fifty ended in another state."}, "notes": ["The values with spin–orbit coupling rest on a further run, with no atom moved. All the others leave it out.", "The hull is built from a list of measured and predicted phases of these elements, in the same method. Most of those were relaxed by a learned potential and then loosely by DFT, which in a few left the potential's cell as it was.", "A label such as As1 counts that element's sites, in the structure's order.", "Our list of phases has no other structure of this formula, so none was compared.", "The gap in r²SCAN is typically 20 to 30% too narrow, by our tests."], "structure": {"cell": {"a": 7.123, "b": 11.925, "c": 6.046, "beta": 112.58}, "sites": [["Sn", "4e", 0.0084, 0.1614, 0.0778], ["As", "4e", 0.2905, 0.0875, 0.7112], ["As", "4e", 0.3767, 0.643, 0.0085], ["O", "4e", 0.1753, 0.1977, 0.5116], ["O", "4e", 0.1785, 0.7276, 0.8163], ["O", "4e", 0.2149, 0.524, 0.9913], ["O", "4e", 0.4504, 0.5988, 0.7655]], "relaxed_in": "r²SCAN", "before_relaxation": {"source": "a guess, made by putting other elements into another crystal's structure, and relaxing or resizing it with learned potentials", "space_group": "P2_1/c", "cell": {"a": 7.215, "b": 12.098, "c": 6.181, "beta": 112.49}, "sites": [["Sn", "4e", 0.0014, 0.1648, 0.0546], ["As", "4e", 0.2843, 0.0936, 0.6872], ["As", "4e", 0.3762, 0.6392, 0.0106], ["O", "4e", 0.1706, 0.201, 0.4893], ["O", "4e", 0.1729, 0.7213, 0.8338], ["O", "4e", 0.2294, 0.5134, 0.9677], ["O", "4e", 0.4564, 0.6141, 0.7707]]}}, "values": {"formation_energy_eV_per_atom": -1.311, "energy_above_hull_meV_per_atom": 93, "cohesive_energy_eV_per_atom": 4.22, "band_gap_eV": 2.89, "gap_is_direct": true, "least_direct_gap_eV": 2.89, "density_g_per_cm3": 4.66, "volume_Å3_per_atom": 16.94, "magnetic_order": "none", "formation_energy_with_spin_orbit_eV_per_atom": -1.305, "band_gap_with_spin_orbit_eV": 2.88, "least_direct_gap_with_spin_orbit_eV": 2.88, "dimensions_of_bonding": 3, "is_polar": false, "nearest_neighbours_Å": {"As–O": 1.76, "Sn–O": 2.14}, "neighbours": {"Sn": "4 O at 2.14 to 2.47 Å [SnO₄, all to one side, with angles of 71 to 150°]", "As1 and As2": "3 O at 1.76 to 1.82 Å [AsO₃ trigonal pyramid]", "O1": "1 As at 1.76 Å and 2 Sn at 2.18 and 2.47 Å", "O2": "1 As at 1.76 Å and 2 Sn at 2.14 and 2.37 Å", "O3 and O4": "2 As at 1.80 to 1.82 Å (122 to 124° apart)"}, "shortest_distances_of_other_pairs_Å": {"Sn–Sn": 3.69}, "lowest_mixture_of_other_formulas": [{"formula": "As2O3", "space_group": "P2_1/c", "share_of_atoms": 0.476, "formation_energy_eV_per_atom": -1.265, "structure_is_from": "the Materials Project"}, {"formula": "SnO2", "space_group": "P4_2/mnm", "share_of_atoms": 0.429, "formation_energy_eV_per_atom": -1.869, "structure_is_from": "the Materials Project"}, {"formula": "As", "share_of_atoms": 0.095}], "energy_above_that_mixture_meV_per_atom": 93}, "notes_on_the_results": {"notes": ["DFT reaches this structure both by itself and after a learned potential has taken the relaxation's first steps. No distortion of lower symmetry was looked for, except any that an order of spins or orbitals brings, so the crystal may be unstable against one.", "Through its 4 O, Sn shares edges with 2 Sn, and corners with 4 As. Through its 3 O, each As shares corners with 2 Sn and 2 As (As–O–As 122 to 124°).", "The formation energy is relative to grey Sn, black As (not its usual form) and O₂ molecules.", "No moments survive from a start with parallel spins.", "The band gap is direct, at the zone-boundary point k = (0.5, 0, 0). The valence bands are as high at Γ, to within 0.01 eV. Here k is in the reciprocal axes of the conventional cell."]}, "run_times": {"relaxation_and_ground_state": ["The learned potential PET-MAD, first guess at the structure, which DFT may not use (28 atoms): 23 s on 4 vCPUs (AMD EPYC).", "r²SCAN single point, 3 runs (28 atoms): from 11 s (18 k-points, spin-polarised) to 16 s (20 k-points, spin-polarised) on 16 vCPUs (AMD EPYC), summing to 39 s.", "r²SCAN single point (28 atoms, 20 k-points): 19 s on 4 vCPUs (AMD EPYC).", "r²SCAN relaxation, 2 runs (28 atoms): 14 s (12 k-points, 7 steps) and 21 s (20 k-points, 8 steps) on 16 vCPUs (AMD EPYC).", "r²SCAN single point with band energies, 2 runs (28 atoms, 24 k-points): 13 s (bands at 48 k-points) and 18 s (bands at 81 k-points) on 16 vCPUs (AMD EPYC).", "r²SCAN+SOC single point with band energies (28 atoms, 20 k-points, bands at 12 k-points): 23 s on 16 vCPUs (AMD EPYC).", "Together these used 37 vCPU-minutes."]}}